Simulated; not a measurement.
{"formula": "Mg2ZnSeS2", "space_group": "Cmc2_1", "property": "surface energy and band edges", "of": {"face": "(1 0 0)", "terminations": ["ZnSe, with S at 1.95 Å beneath it as cut", "S, with Mg at 0.09 Å beneath it as cut"]}, "method": {"name": "r²SCAN on a slab, with HSE06 for the band edges that are marked so", "program": "dft", "known_error": "In our tests on ten faces, ionisation energies were on average 0.4 eV off in HSE06 and 0.8 in r²SCAN, and up to 1.1 and 1.7 too low (MgO), and seven faces' affinities 0.3 and 0.4 eV off on average, and up to 0.9 and 1.2; the surface energy is untested."}, "notes": ["The cut breaks 4.4 Mg–Se (2.57 Å) and 4.4 Zn–S (2.35 Å) bonds per nm², for the two new faces together.", "The slab's two sides differ, so its energy and stress are their means, and any pair of numbers is in the order of the terminations.", "The slab is bare and stoichiometric. A learned potential (PET-OMat) chose its cut and starting positions, from which r²SCAN relaxed it, with its middle held. A reconstruction may have been missed.", "The remaining notes are on the crystal's structure and ground state.", "The gap in r²SCAN is typically 20 to 30% too narrow, by our tests."], "values": {"mean_surface_energy_J_per_m2": 0.49, "ionisation_energy_eV": [6.84, 6.45], "electron_affinity_eV": [3.46, 3.07], "ionisation_energy_hse06_eV": [7.2, 6.83], "electron_affinity_hse06_eV": [3.39, 3.01], "mean_tensile_surface_stress_averaged_over_directions_N_per_m": 0.1, "outer_atoms_move_out_from_slab_middle_A": [{"Zn": -0.48, "Se": 0.15}, {"S": 0.06}]}, "structure": {"cell": {"a": 11.991, "b": 6.971, "c": 6.532}, "sites": [["Mg", "8b", 0.1706, 0.1625, 0], ["Zn", "4a", 0, 0.3251, 0.4845], ["Se", "4a", 0, 0.3421, 0.8607], ["S", "8b", 0.163, 0.1692, 0.3759]], "relaxed_in": "r²SCAN", "starting_structure": "a calculated one from the Alexandria database", "slab": {"atoms": 36, "thickness_A": 18.0, "surface_cell": {"a": 6.53, "b": 6.97, "gamma": 90.0}}}, "ground_state": {"method": "r²SCAN", "program": "dft", "energy_above_hull_meV_per_atom": 36, "magnetic_order": "none"}, "run_times": {"this_property": ["The learned potential PET-OMat, first guess at the structure, which DFT may not use (12 atoms): 9 s on 4 vCPUs (Intel Xeon).", "The learned potential PET-OMat, screening and relaxations of candidate slabs, 3 runs (at most 128 atoms): from 31 s (1 face) to 3.8 min (12 faces) on 16 vCPUs (Intel Xeon), summing to 5.1 min.", "r²SCAN relaxation in a fixed cell, 3 runs (cell with vacuum, 4 steps): from 49 s (24 atoms, 9 k-points) to 92 s (36 atoms, 6 k-points) on 4 vCPUs (Intel Xeon), summing to 3.8 min.", "r²SCAN single point, 6 runs: from 13 s (12 atoms, 48 k-points) to 50 s (36 atoms, 8 k-points, cell with vacuum) on 4 vCPUs, summing to 2.8 min.", "r²SCAN relaxation in a fixed cell, 3 runs (cell with vacuum): from 22 s (36 atoms, 9 k-points, 4 steps) to 42 s (60 atoms, 6 k-points, 6 steps) on 16 vCPUs (AMD EPYC), summing to 87 s.", "r²SCAN single point, 4 runs (cell with vacuum): from 15 s (36 atoms, 12 k-points) to 29 s (60 atoms, 8 k-points) on 16 vCPUs (AMD EPYC), summing to 85 s.", "r²SCAN single point, 3 runs (4 k-points, cell with vacuum): from 19 s (24 atoms) to 34 s (36 atoms) on 4 vCPUs (AMD EPYC), summing to 73 s.", "r²SCAN single point with band energies, 3 runs (cell with vacuum): from 41 s (36 atoms, 12 k-points, bands at 16 k-points) to 69 s (60 atoms, 8 k-points, bands at 14 k-points) on 16 vCPUs (AMD EPYC), summing to 2.5 min.", "r²SCAN single point with band energies, 2 runs (12 atoms, bands at 1 k-point): 8 s (3×3×3 k-mesh) and 11 s (36 k-points) on 4 vCPUs (AMD EPYC).", "HSE06 single point (12 atoms, 3×3×3 k-mesh): 8 s on 16 vCPUs (AMD EPYC).", "HSE06 single point, 3 runs (4 k-points, cell with vacuum): from 18 s (24 atoms) to 52 s (36 atoms) on 16 vCPUs (AMD EPYC), summing to 94 s.", "Together these used 3.8 vCPU-hours.", "These runs were for 3 cuts of its faces together."]}}